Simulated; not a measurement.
{"formula": "Ba2YPuS6", "space_group": "P2_1/c", "property": "relaxed structure and formation energy", "method": {"name": "r²SCAN+rVV10", "program": "dft", "known_error": "On compounds of Pa to Cm in our tests, with or without rVV10, it missed over 50 measured formation enthalpies by 0.07 to 0.08 eV per atom and 147 volumes by 2.2% on average."}, "notes": ["A learned potential took the relaxation's first steps, and DFT finished it. No distortion of lower symmetry was looked for, except any that an order of spins or orbitals brings, so the crystal may be unstable against one.", "The values with spin–orbit coupling rest on a further run, with no atom moved and the spins started along c. All the others leave it out. With Pa to Cm we haven't tested the coupling's effect on the formation energy against measurement, and it can differ much between functionals and between programs.", "The hull is built from a list of measured and predicted phases of these elements, in the same method. Most of those were relaxed by a learned potential and then loosely by DFT, which in a few left the potential's cell as it was.", "In our tests the cohesive energies of 22 transition metals missed by 0.4 eV per atom on average, and a compound carries its elements' errors in proportion.", "In our tests the cohesive energies of Th to Cm missed by up to 1 eV per atom.", "The density takes Pu's mass number as 244.", "A label such as S1 counts that element's sites, in the structure's order.", "The formation energy is relative to bcc Ba, hcp Y (ferromagnetic in r²SCAN+rVV10, unlike the real metal; the moments lower that metal by about 40 meV per Y atom), distorted δ-Pu (not its usual form, antiferromagnetic in r²SCAN+rVV10, unlike the real metal) and orthorhombic S₈.", "Our list of phases has no other structure of this formula, so none was compared.", "A partly filled 5f shell has several states in r²SCAN, and a calculation can end in one that is up to 0.1 eV per atom above the lowest, with another gap and another ranking of the magnetic orders.", "The moments on plutonium are the spins alone, without the orbital moment, which opposes the spin and is usually as large or larger. The real moments on plutonium, and their order, may be quite different, or they may vanish.", "Plutonium has no stable isotope, so this crystal is radioactive.", "r²SCAN+rVV10 can choose the wrong magnetic order, or give one to a crystal that really has none."], "values": {"formation_energy_eV_per_atom": -2.121, "energy_above_hull_meV_per_atom": 75, "cohesive_energy_eV_per_atom": 5.22, "band_gap_eV": 0.89, "gap_is_direct": false, "least_direct_gap_eV": 0.9, "density_g_per_cm3": 4.91, "volume_Å3_per_atom": 27.04, "magnetic_order": "antiferromagnetic", "kind_of_order_is_decided_in_this_method": true, "net_moment_μB_per_formula_unit": 0.0, "formation_energy_with_spin_orbit_eV_per_atom": -2.146, "band_gap_with_spin_orbit_eV": 0.87, "dimensions_of_bonding": 3, "is_polar": false, "nearest_neighbours_Å": {"Pu–S": 2.58, "Y–S": 2.68, "Ba–S": 3.14}, "neighbours": {"Ba": "8 S at 3.14 to 3.55 Å [1 more S at 4.10 Å]", "Y": "6 S (2 at 2.68, 2 at 2.70 and 2 at 2.71 Å) [YS₆ octahedron]", "Pu": "6 S (2 at 2.58, 2 at 2.59 and 2 at 2.61 Å) [PuS₆ octahedron]", "S1": "1 Pu at 2.58 Å, 1 Y at 2.68 Å and 2 Ba at 3.14 and 3.20 Å", "S2": "1 Pu at 2.59 Å, 1 Y at 2.71 Å and 3 Ba (1 at 3.16, 1 at 3.40 and 1 at 3.55 Å)", "S3": "1 Pu at 2.61 Å, 1 Y at 2.70 Å and 3 Ba (1 at 3.18, 1 at 3.40 and 1 at 3.55 Å)"}, "lowest_mixture_of_other_formulas": [{"formula": "BaY2S4", "space_group": "Pnma", "share_of_atoms": 0.35, "formation_energy_eV_per_atom": -2.511, "structure_is_from": "the Materials Project"}, {"formula": "BaPu2S5", "space_group": "P2_1/c", "share_of_atoms": 0.229, "formation_energy_eV_per_atom": -2.024, "structure_is_by_analogy": true}, {"formula": "Ba2PuS6", "space_group": "P4_2/nmc", "share_of_atoms": 0.225, "formation_energy_eV_per_atom": -1.782, "structure_is_by_analogy": true}, {"formula": "Ba4PuS6", "space_group": "R-3c", "share_of_atoms": 0.196, "formation_energy_eV_per_atom": -2.31, "structure_is_by_analogy": true}], "energy_above_that_mixture_meV_per_atom": 75}, "structure": {"cell": {"a": 7.145, "b": 7.385, "c": 12.497, "beta": 124.89}, "sites": [["Ba", "4e", 0.2653, 0.0601, 0.7492], ["Y", "2a", 0, 0, 0], ["Pu", "2d", 0.5, 0, 0.5], ["S", "4e", 0.1713, 0.0172, 0.255], ["S", "4e", 0.2517, 0.6991, 0.0438], ["S", "4e", 0.3473, 0.2086, 0.0436]], "relaxed_in": "r²SCAN+rVV10", "before_relaxation": {"source": "a calculated one from the Alexandria database", "space_group": "P2_1/c", "cell": {"a": 7.202, "b": 7.458, "c": 12.594, "beta": 124.86}, "sites": [["Ba", "4e", 0.2653, 0.0596, 0.7495], ["Y", "2a", 0, 0, 0], ["Pu", "2d", 0.5, 0, 0.5], ["S", "4e", 0.1739, 0.0185, 0.2552], ["S", "4e", 0.2522, 0.7004, 0.0426], ["S", "4e", 0.3453, 0.2105, 0.0435]]}}, "notes_on_the_results": {"notes": ["Through its 8 S, Ba shares faces with 1 Y and 1 Pu, edges with 4 Ba, 2 Y and 2 Pu, and corners with 6 Ba, 1 Y and 1 Pu. Through its 6 S, Y shares faces with 2 Ba, edges with 4 Ba, and corners with 2 Ba and 6 Pu. Through its 6 S, Pu shares faces with 2 Ba, edges with 4 Ba, and corners with 2 Ba and 6 Y.", "Its gap is called direct or indirect in the zone of the magnetic cell, which is twice as large as the crystal's primitive cell and folds its bands. r²SCAN puts the filled 5f levels of plutonium too high and the empty ones too low, so the real gap may be much wider than r²SCAN's."]}, "run_times": {"relaxation_and_ground_state": ["The learned potential PET-OMat, first guess at the structure, which DFT may not use (20 atoms): 10 s on 4 vCPUs (AMD EPYC).", "r²SCAN+rVV10 single point, 15 runs (spin-polarised): from 39 s (20 atoms, 24 k-points, light settings) to 5.5 min (40 atoms, 36 k-points) on 16 vCPUs (Intel Xeon), summing to 27 min.", "r²SCAN+rVV10 relaxation (20 atoms, 36 k-points, spin-polarised, 4 steps): 4.6 min on 16 vCPUs (Intel Xeon).", "r²SCAN+rVV10 single point with band energies, 4 runs (40 atoms, spin-polarised): from 2.6 min (12 k-points, bands at 13 k-points) to 9.0 min (36 k-points, bands at 34 k-points) on 16 vCPUs (Intel Xeon), summing to 25 min.", "r²SCAN+rVV10+SOC single point with band energies (40 atoms, 12 k-points, bands at 13 k-points): 38 min on 16 vCPUs (Intel Xeon).", "Together these used 25 vCPU-hours."]}}